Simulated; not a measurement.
{"formula": "Ca2Ni3IrSb4", "space_group": "P-4m2", "property": "Mössbauer parameters", "of": {"nucleus": "193Ir"}, "method": {"name": "r²SCAN", "program": "dft", "known_error": "These runs use's own PAW data, which differ from the ground state's."}, "notes": ["Spin–orbit coupling is left out, which can move the gradients at and beside Ir and Sb. In our tests it moved some heavy elements' by next to nothing, and Bi's in Bi₂Se₃ by over half."], "values": {"sites": {"Ir": {"isomer_shift_mm_per_s": -0.63, "quadrupole_splitting_mm_per_s": -1.24, "Vzz_1e21_V_per_m2": -8.03, "asymmetry": 0, "Vzz_axis": "along c"}}}, "structure": {"cell": {"a": 4.428, "c": 10.242}, "sites": [["Ca", "2g", 0, 0.5, 0.2424], ["Ni", "1a", 0, 0, 0], ["Ni", "2g", 0, 0.5, 0.6232], ["Ir", "1b", 0.5, 0.5, 0], ["Sb", "1c", 0.5, 0.5, 0.5], ["Sb", "1d", 0, 0, 0.5], ["Sb", "2g", 0, 0.5, 0.8651]], "relaxed_in": "r²SCAN", "starting_structure": "a calculated one from the Alexandria database"}, "ground_state": {"method": "r²SCAN", "program": "dft", "energy_above_hull_meV_per_atom": 57, "magnetic_order": "none"}, "notes_on_the_results": {"notes": ["The parameters are for atoms at rest. Velocities are for the γ ray of 73 keV. The splitting has the sign of eQVzz, for the ground level's tabulated quadrupole moment Q of +751 mb (Stone, IAEA, INDC(NDS)-0833, 2021).", "By Löwdin's projections in the DFT code, Ir's d orbitals hold 8.29 electrons, and dxy + dx²−y² − (dxz + dyz)/2 − dz² is −0.11, with z along the axis of Vzz. These counts move charge from anions to cations, so they compare only between sites with like neighbours, and to about 0.03 electron. A positive imbalance makes Vzz more positive, but uneven p orbitals, which aren't counted, often outweigh it.", "The isomer shift is against Ir metal, from the density at the nucleus by a straight line that is fitted to the measured shifts of 7 sites. So few sites make the known error itself unsure, and five of them are complex ions, which we calculated in salts of our own choice."]}, "run_times": {"this_property": ["r²SCAN single point with electric field gradients (10 atoms, 1,960 k-points): 2.1 min on 4 vCPUs (Intel Xeon).", "r²SCAN single point with electric field gradients on a coarser k-mesh as a check (10 atoms, 968 k-points): 1.8 min on 4 vCPUs (Intel Xeon).", "r²SCAN single point (10 atoms, 432 k-points): 41 s on 4 vCPUs (AMD EPYC).", "Together these used 18 vCPU-minutes."]}}